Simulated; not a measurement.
{"formula": "V3Mn3Si2", "space_group": "R32", "property": "magnetic ground state among collinear orders", "method": {"name": "r²SCAN", "program": "dft", "known_error": "On metals of V to Ni other than oxides and halides in our tests, it told rightly whether a magnet has a net moment or is an antiferromagnet in 82 of 96, made strong magnets' net moments 14% too large on average, and gave moments to 13 of 22 that have no magnetic order. Its competing phases and elements may have used any of our builds. Put on one zero, their energies agreed within 0.13 meV per atom in nine of ten, but about one magnetic run in fifty ended in another state."}, "notes": ["The moments are spins alone, and a site's is that within a sphere whose radius is about 0.4 of its atom's shortest bond.", "The polarisation is averaged over about 0.1 eV.", "Moments that are too large can reverse the polarisation's sign, as they do in iron.", "In our tests r²SCAN made most magnetic metals' net moments too large, a few by over half. A weak moment can be several times too large, and even a large one may not be real."], "caution": "Some of these results are doubtful; see the notes after them.", "values": {"magnetic_order": "ferrimagnetic", "kind_of_order_is_decided_in_this_method": true, "net_moment_μB_per_formula_unit": 2.56, "magnetisation_T": 0.31, "site_moments_μB": {"V": -0.76, "Mn": 1.86, "Si": -0.05}, "spin_polarisation_at_fermi_level_percent": 26, "list_of_orders": [{"order": "the ground state's order (spins opposed in all of the Mn–V pairs at 2.29 Å, all at 2.78 Å, none of the Mn–Mn pairs at 2.78 Å and all of the Mn–V pairs at 2.82 Å)", "energy_meV_per_magnetic_atom": 0}, {"order": "spins opposed in all of the Mn–V pairs at 2.29 Å, half at 2.78 Å, 1/3 of the Mn–Mn pairs at 2.78 Å and all of the Mn–V pairs at 2.82 Å (0.7 μB on only 2/3 of the V)", "energy_meV_per_magnetic_atom": 8.1}, {"order": "spins opposed in all of the Mn–V pairs at 2.29 Å, 1/3 at 2.78 Å, 2/3 of the Mn–Mn pairs at 2.78 Å and 1/3 of the Mn–V pairs at 2.82 Å (0.2 to 0.8 μB on V)", "energy_meV_per_magnetic_atom": 16.4}]}, "structure": {"cell": {"a": 6.486, "c": 7.91}, "sites": [["V", "9d", 0.7513, 0, 0], ["Mn", "9e", 0.2537, 0, 0.5], ["Si", "6c", 0, 0, 0.2544]], "relaxed_in": "r²SCAN", "starting_structure": "a calculated one, made by putting other elements into a structure from the Materials Project or the Crystallography Open Database and relaxing it with the learned potential PET-OMat"}, "ground_state": {"method": "r²SCAN", "program": "dft", "energy_above_hull_meV_per_atom": 33}, "notes_on_the_results": {"notes": ["By their coarse meshes of k-points, the list's energies can be several meV off.", "Spins are opposed in all of the Mn–V pairs at 2.29 Å and in all at 2.78 Å.", "This is the lowest state found from 22 collinear starts. The list's distances and energies, per V or Mn atom, are from rougher runs with fewer k-points, on the structure relaxed from parallel spins. Some spins of a parallel start turned over by themselves, so there is no relaxed parallel state to compare with. The list leaves out further states, from +27 up."]}}